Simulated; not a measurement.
{"formula": "BaO2", "space_group": "I4/mmm", "property": "the electronic and static permittivities, Born charges and optical vibrations at Γ", "method": {"name": "the dielectric response, starting from the crystal as relaxed in PBE", "program": "our DFT code", "run_in": "PBE", "as_run": ["Our DFT code calculated the response to a field and the vibrations at Γ by perturbation theory in PBE, for the relaxed crystal."], "by_quantity": ["birefringence: PBE, of the electrons alone, at long wavelengths; in size", "refractive index: PBE, of the electrons alone, at long wavelengths"], "in_general": "Perturbation theory gives the electronic permittivity and, except in most magnets, the Born charges. Where it can't take the ground state's functional, another stands in. Harmonic vibrations give the ions' part. Against measurements, r²SCAN's electronic permittivity was typically 5% off (HSE06's 2%), at worst 31% high or 66% low, and the top frequency 3%. Across 120 crystals, r²SCAN's static permittivity was typically 4% off below 20, and 21% above. Our DFT code gives the electrons' response and force constants. A repeat uses VASP. Our own scripts take slopes where runs give only forces or Berry phases, impose symmetry and sum rules, find the modes, and apply Gonze and Lee's formulas."}, "notes": ["Our DFT code calculated the response to a field and the vibrations at Γ by perturbation theory in PBE, for the relaxed crystal."], "values": {"electronic_permittivity": 3.53, "static_permittivity": 18.8, "refractive_index": 1.879, "birefringence": 0.05, "lowest_optical_vibration_at_Γ_in_cm⁻¹": 132, "highest_vibration_at_Γ_without_the_longitudinal_shift_in_cm⁻¹": 875, "highest_vibration_at_Γ_with_the_longitudinal_shift_in_cm⁻¹": 875}, "structure": {"cell": {"a": 3.836, "c": 6.923}, "sites": [["Ba", "2a", 0, 0, 0], ["O", "4e", 0, 0, 0.3923]], "relaxed_in": "PBE", "starting_structure": "a measured one from the Crystallography Open Database"}, "notes_on_the_results": {"notes": ["Electronic permittivity ε∞, with the ions held: 3.47 in the plane of a and b and 3.65 along c, with a mean of 3.53. Well below the gap and above the vibrations, the mean gives a refractive index of 1.879, and the birefringence is 0.050, with the higher index for a field along c.", "Born charges in e, as means over directions: Ba +2.88, O −1.44.", "Static permittivity, with the ions free and the cell held: 19.2 in the plane of a and b and 18.1 along c, with a mean of 18.8. Of the 15.3 that the ions add to the mean, 10.5 comes from the vibration at 142 cm⁻¹ (kinetic energy 81% O and 19% Ba) and 4.81 from that at 141 cm⁻¹ (81% O and 19% Ba). The polar vibrations' mean frequency, weighted by what each adds and taken over inverse squares, is 142 cm⁻¹.", "Optical vibrations at Γ, without the longitudinal shift, in cm⁻¹: 132 (×2), 141*, 142* (×2), 875. Those marked * are infrared-active. The lowest one's kinetic energy is 100% O, and the highest one's 100% O. With the field that a long polar wave brings, the polar vibrations reach 335 cm⁻¹ at most, so the highest frequency is still the 875 of one that isn't polar."]}, "run_times": {"this_calculation": ["Our DFT code, PBE DFPT Γ-point phonons, permittivity and Born charges with their ground state (3 atoms, 7×7×7 k-mesh): 15 s on 4 vCPUs (Intel Xeon)."]}}